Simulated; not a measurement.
{"formula": "YGaIrO6", "space_group": "P-31c", "property": "band gap and magnetic moments under pressure", "method": {"name": "r²SCAN, from cells of slightly less and more volume with the shape and atoms relaxed, at 0 K", "program": "dft", "known_error": "In our tests of r²SCAN on nine mostly stiff crystals without moments, the gap's dE/d ln V was on average 1.0 eV from the measured one and its dE/dP 7 meV per GPa, though a soft crystal's error per GPa can be many times that, and those tests say nothing of a magnet's slopes."}, "notes": ["The slopes leave out spin–orbit coupling, which can change them.", "The remaining notes are on the crystal's structure and ground state.", "The magnetic orders were compared without spin–orbit coupling, which is strong on Ir, and can change which is lowest.", "r²SCAN can choose the wrong magnetic order, or give one to a crystal that really has none."], "caution": "Some of these results are doubtful; see the notes after them.", "values": {"gap_slope_with_pressure_meV_per_GPa": -4.4, "gap_slope_with_log_volume_eV": 0.7, "least_direct_gap_slope_with_log_volume_eV": 0.91, "log_moment_slope_with_log_volume": 0.12, "hydrostatic_bulk_modulus_GPa": 157}, "structure": {"cell": {"a": 5.103, "c": 9.691}, "sites": [["Y", "2b", 0, 0, 0], ["Ga", "2c", "1/3", "2/3", 0.25], ["Ir", "2d", "2/3", "1/3", 0.25], ["O", "12i", 0.0074, 0.364, 0.6407]], "relaxed_in": "r²SCAN", "starting_structure": "a calculated one from the Alexandria database"}, "ground_state": {"method": "r²SCAN", "program": "dft", "energy_above_hull_meV_per_atom": 34, "band_gap_eV": 0.54, "band_gap_with_spin_orbit_eV": 0.5, "magnetic_order": "antiferromagnetic", "kind_of_order_is_decided_in_this_method": false}, "notes_on_the_results": {"notes": ["With 2% less and more volume (steps of 0.02 in ln V), and the shape and atoms relaxed, in the same magnetic order, the pressure changes by +3.27 and −3.02 GPa, which is a bulk modulus of 157 GPa. Each 1% of volume changes a by 0.21% and c by 0.57%.", "The r²SCAN gap changes by −14 meV when squeezed and by +14 meV when stretched, so dE/d ln V is 0.70 eV and dE/dP is −4.4 meV per GPa.", "The least direct gap changes by −19 meV when squeezed and by +18 meV when stretched, so its dE/d ln V is 0.91 eV and its dE/dP is −5.8 meV per GPa.", "The integral of the spin density's size, which is 0.31 μB per atom, changes by −0.23% when squeezed and by +0.23% when stretched, so d ln m/d ln V is 0.12.", "A slope of under 1 eV in the volume is within the method's error, so even its sign is unsure.", "The remaining notes are on the crystal's structure and ground state.", "The magnetic order is undecided, since the states that were compared may fill their orbitals differently.", "Without a U, the gap in r²SCAN of a compound with moments on an open d shell can be several times too narrow."]}, "run_times": {"this_property": ["r²SCAN relaxation in a fixed cell, 7 runs (36 atoms, 90 k-points, spin-polarised): from 37 s (1 step) to 87 s (5 steps) on 16 vCPUs (AMD EPYC), summing to 7.6 min.", "r²SCAN single point with band energies, 3 runs (36 atoms, 90 k-points, spin-polarised): from 51 s to 70 s (both of those: bands at 58 k-points) on 16 vCPUs (AMD EPYC), summing to 3.0 min.", "Together these used 2.8 vCPU-hours."]}}